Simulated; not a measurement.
{"formula": "V2Pd2Pt", "space_group": "Cmmm", "property": "magnetic ordering temperature, exchange couplings and magnons", "method": {"name": "r²SCAN linear response, with a classical Monte Carlo", "program": "The DFT code and UppASD 6.0.2"}, "notes": ["The spins are turned slightly, with all the electrons free to relax, and the energy is mapped on E = −Σ J e·e over pairs of unit vectors, so a positive J favours parallel spins.", "The model leaves out anisotropy, which can hold a collinear order against a small gain.", "The Curie–Weiss temperature is much rougher than an ordering temperature, and can have the wrong sign where couplings compete.", "A coupling's neighbours are the number of such pairs that an atom of its first site has, on average.", "The values leave out spin–orbit coupling.", "The remaining notes are on the crystal's structure and ground state.", "r²SCAN can give a metal moments that are too large, or that the real one lacks, and can choose the wrong order."], "caution": "Some of these results are doubtful; see the notes after them.", "values": {"neel_temperature_K": null, "mean_field_temperature_K": 429, "curie_weiss_temperature_K": -1130, "model_keeps_the_order": false, "magnon_bandwidth_meV": null, "mean_spins_with_what_they_induce_μB": {"V": 1.33}, "chief_couplings": [{"pair": "V–V", "distance_Å": 2.72, "neighbours": 4, "spins": "opposed", "J_meV": -39.0}, {"pair": "V–V", "distance_Å": 3.84, "neighbours": 4, "spins": "parallel", "J_meV": -16.8}, {"pair": "V–V", "distance_Å": 3.86, "neighbours": 1, "spins": "parallel", "J_meV": -9.4}, {"pair": "V–V", "distance_Å": 4.72, "neighbours": 4, "spins": "opposed", "J_meV": -6.9}, {"pair": "V–V", "distance_Å": 5.44, "neighbours": 4, "spins": "parallel", "J_meV": -3.5}, {"pair": "V–V", "distance_Å": 5.44, "neighbours": 4, "spins": "parallel", "J_meV": 0.7}, {"pair": "V–V", "distance_Å": 6.08, "neighbours": 8, "spins": "opposed", "J_meV": -1.9}, {"pair": "V–V", "distance_Å": 6.81, "neighbours": 2, "spins": "parallel", "J_meV": 2.2}, {"pair": "V–V", "distance_Å": 6.81, "neighbours": 2, "spins": "opposed", "J_meV": 1.3}]}, "structure": {"cell": {"a": 2.717, "b": 19.897, "c": 2.719}, "sites": [["V", "4i", 0, 0.097, 0], ["Pd", "4j", 0, 0.3106, 0.5], ["Pt", "2c", 0.5, 0, 0.5]], "relaxed_in": "r²SCAN", "starting_structure": "a calculated one from the Alexandria database"}, "ground_state": {"method": "r²SCAN", "program": "dft", "energy_above_hull_meV_per_atom": 90, "magnetic_order": "antiferromagnetic"}, "notes_on_the_results": {"notes": ["The state that began with all its spins parallel has lost its moments, and lies 65 meV per spin above this order in r²SCAN, which is far less than parallel spins do in the model. So its spins don't follow the model, and none of these values can be relied on.", "In this calculation it is a metal.", "All of one atom's couplings add up to: V +111 meV. In such a sum each counts as positive where it favours this order. The model fades them out between 12 and 24 Å, and each sum is of the faded ones, though the chief couplings are given whole. In the model, parallel spins lie 202 meV per spin above this order, with the structure held.", "Cooling periodic samples in UppASD finds nothing that counts as another order, but minimising the model's energy in our own scripts finds a coplanar state, such as a spiral, 0.12 meV per spin below this order. That gain is 0.2% of that state's energy. In that state the V–V pairs at 6.81 Å that are opposed in this order have a mean cosine of +0.05, and the V–V pairs at 6.81 Å that are parallel in this order have a mean cosine of +0.05.", "In a classical Monte Carlo (UppASD) a sample that wasn't shaped for the lower state orders at 229 K, against 429 K in mean field. Since that state isn't the collinear order that was calculated, only the mean-field figure, which is nearly the same for both, is given as a value. In two directions or three the order has next to no stiffness against a slow twist, since its couplings are weak there, or cancel. The Monte Carlo's figure then rests on what little holds the order together, and on the shape of the sample that was simulated, so it isn't given as a value. Whether and where the real crystal orders would also depend on quantum fluctuations and on the anisotropy, which is left out.", "The response is on a k-mesh of 676 points, with a smearing of 0.1 eV.", "A metal's distant couplings converge slowly. In our test on 142 metals of up to 16 atoms, by the force theorem, a k-mesh 1.5 times as fine, with the couplings faded out by 36 Å, changed the mean-field temperature by a median 1%. It changed those stiffnesses and magnon speeds that we would give as values by a median 3%, and one in ten by over 14%, and it reversed the order's stability against small turns in 9 of the metals."]}, "run_times": {"this_property": ["r²SCAN single point (10 atoms, 100 k-points, spin-polarised, light settings): 23 s on 4 vCPUs (Intel Xeon).", "r²SCAN single point with exchange couplings (10 atoms, 676 k-points, spin-polarised): 15 min on 16 vCPUs (Intel Xeon).", "UppASD, classical Heisenberg Monte Carlo temperature scan with the model's ground state and spin waves (4 spins and 3,114 couplings per cell, supercells of some thousands of spins): 6.5 min on 4 vCPUs (Intel Xeon).", "Together these used 4.6 vCPU-hours."]}}